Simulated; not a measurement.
{"layers_of": "ScCp", "formula": "ScC5H5", "series": "Only the coverage changes.", "abbreviations": {"Cp": "cyclopentadienyl, C5H5"}, "face": "Al₃Sc(111)", "about": "Part of a network of reactions for the thermal atomic layer deposition of Al3Sc on itself. The slab was cut from the crystal at rev-vdW-DF2's lattice (a = 4.094 Å), and is 7.3 Å thick, with its lowest 50% of atoms held and Al and Sc outermost. In rev-vdW-DF2 it had the lowest surface energy of 9 endings of 5 low-index faces that aren't polar, each in its smallest cell, at chemical potentials midway between those of the film's equilibria with its two neighbouring solids. In rev-vdW-DF2's tests of this slab with Cl, CO and an adatom, a finer k-mesh than the energies' moved an energy of adsorption by up to 0.03 eV (2.3%), a wider cell (where the site was the same) by 0.04 eV (2.8%), and more held layers by 0.11 eV (7.6%), where the percentages are of those energies' mean size.", "method": "Plane-wave PAW DFT in our DFT code. rev-vdW-DF2 made the structures and vibrations, from starts that learned potentials proposed, and r²SCAN+rVV10, optB88-vdW and RPBE are single points on those structures. optB88-vdW is close kin to rev-vdW-DF2, so their agreement shows little. RPBE has no dispersion, so it binds large fragments too weakly, to the slab and to each other. A star marks what is adsorbed. Energies are electronic, with no zero-point energy unless they say so. PET-MAD ran with D3 dispersion. The slab is Al84Sc28, with its lowest 56 atoms held, in a cell of 2.03 nm² by 27.5 Å, with a dipole correction. Its k-mesh is 2×2 shifted for structures and 2×2 shifted for energies, which are extrapolated from a Gaussian smearing of 0.2 eV. Each energy had a search for lower electronic states. rev-vdW-DF2's also tested for a magnet, and the other methods have spin only where it found one. Each layer is the lowest that was found with every copy whole and touching the slab, and with no atom of the slab over about 1.8 Å from its site. It has to repeat with the cell, so an order that doesn't fit is missed. Copies may not come within bonding distance, of about 1.25 single bonds, except by metal, Si or B atoms, or as bare P. Nothing here tests a layer against breaking up, or against a compound of the film. The cell holds only a few copies, and some counts can't pack evenly in it. So where the binding jumps, and by how much, depends on the cell as well as on the ligand. ", "known_errors": ["Against 9 binding energies of H, O and small molecules on Ru, Rh and Ir, derived from measurements, the mean absolute error was 0.33 eV (29% of the mean size) in rev-vdW-DF2, 0.49 (43%) in r²SCAN+rVV10, 0.33 (29%) in optB88-vdW and 0.29 (25%) in RPBE. In rev-vdW-DF2, all of them were too strong. RPBE's error is mostly that of NH₃ and two alkanes, which it binds too weakly or not at all. In rev-vdW-DF2, 7 differences between them of over 0.2 eV (0.61 on average) were 25% off, and 100% had the right sign. So rev-vdW-DF2 missed our pass mark (0.2 eV and 25%, with differences under 50% off and 85% right in sign). Trends between faces are barely tested. No measured case had a halogen, a precursor or a large ligand, or was on Mo or a compound.", "Against the 7 densest layers seen in vacuum on Ru and Rh, the mean absolute error was 0.10 of a layer (17% of the mean size) in rev-vdW-DF2, 0.14 (23%) in r²SCAN+rVV10, 0.10 (17%) in optB88-vdW and 0.08 (14%) in RPBE. Ours end where one more molecule binds by under 30 kT, partly at assumed temperatures, and Cl's and Br's were 56% and 31% too dense in rev-vdW-DF2, though slow sticking may limit the measured ones. Against 2 measured falls of binding with coverage on Ru, the mean absolute error was 0.18 eV (41% of the mean size) in rev-vdW-DF2, 0.15 (34%) in r²SCAN+rVV10, 0.18 (40%) in optB88-vdW and 0.07 (16%) in RPBE. So rev-vdW-DF2 met our pass mark (20% in the layers, and 0.2 eV and 50% in the falls). No measured case was of a large ligand, or on Mo or a compound.", "For 42 random fragments and faces, a search twice as long from another seed differed by 0.010 eV a copy on average over 216 counts (4% of their mean change with coverage), and 0.24 at worst, where no atom of the slab had moved by over 0.8 Å. Where one had, it was 0.037 eV a copy on average over 69 counts (11% of their mean change with coverage), and 0.23 at worst.", "In 54 random cases with no spin in the narrower cells, VASP's r²SCAN+rVV10 gave the changes in a copy's mean energy with coverage within 0.011 eV of this program's on average (2.4% of their mean size), and 0.05 eV at worst."], "search": "At each count the learned potential PET-MAD began 80 to 112 relaxations, of ordered and random arrangements and of changes to the lowest. Another learned potential also ranked the lowest, with short anneals. DFT relaxed up to 5 of each count, and a lower one may exist.", "reaction": "Sc(solid) + 5 CH4(g) → Sc(Cp)* + 7.5 H2(g)", "how_to_read": "A further copy's energy is the mean for those added since the row before. Structures have z from the clean slab's highest atom, and leave out H. Distances between copies leave out H.", "clean_face_in_rev-vdW-DF2": {"sides_Å": [[15.32, 0.0], [-7.66, 13.27]], "repeats_of_its_smallest_cell": 7, "work_function_eV": 4.43, "highest_atoms_Å": "Sc -3.28 9.48 -0.19; Sc 2.19 11.38 -0.19; Sc 1.10 5.69 -0.19; Sc 6.57 7.58 -0.19; Sc -7.66 13.27 -0.19; Sc 5.47 1.90 -0.19; Sc 10.95 3.79 -0.19; Al 11.47 6.64 0.00; Al 1.62 8.54 0.00; Al 0.53 2.85 0.00; Al 6.00 4.75 0.00; Al 7.10 10.43 0.00; Al -2.75 12.33 0.00; Al 10.38 0.95 0.00; Al -1.08 7.60 0.00; Al 4.39 9.50 0.00; Al 3.30 3.81 0.00; Al 8.77 5.71 0.00; Al -5.46 11.39 0.00; Al 7.68 0.02 0.00; Al 13.15 1.92 0.00; Al -0.54 10.41 0.00; Al 4.93 12.30 0.00; Al 3.84 6.62 0.00; Al 9.31 8.51 0.00; Al 2.74 0.93 0.00; Al 8.22 2.83 0.00; Al -1.63 4.72 0.00"}, "layers": [{"copies": 1, "per_nm²": 0.5, "each_further_copy_eV": {"rev-vdW-DF2": 3.56, "r²SCAN+rVV10": 4.05, "optB88-vdW": 3.51, "RPBE": 4.67, "range": "1.16 eV, 29% of their mean size (0.54 eV without RPBE)", "signs": "agree"}, "in_rev-vdW-DF2": {"copies_by_their_bonds": {"Sc to 3 Al and 1 Sc": 1}, "bonds_to_the_slab_Å": {"Sc–Al": "2.78 to 2.94", "Sc–Sc": "3.70"}, "mean_bader_charge_e": 0.78, "work_function_eV": 4.05, "largest_move_of_a_slab_atom_Å": 0.19, "structure_Å": "Sc 14.33 2.88 2.09; C 13.75 0.97 3.54; C 13.84 2.13 4.35; C 15.20 2.57 4.34; C 15.94 1.68 3.52; C 15.05 0.69 3.02"}}, {"copies": 2, "per_nm²": 1.0, "each_further_copy_eV": {"rev-vdW-DF2": 3.49, "r²SCAN+rVV10": 3.98, "optB88-vdW": 3.43, "RPBE": 4.89, "range": "1.46 eV, 37% of their mean size (0.55 eV without RPBE)", "signs": "agree"}, "mean_of_all_copies_eV": {"rev-vdW-DF2": 3.53, "r²SCAN+rVV10": 4.01, "optB88-vdW": 3.47, "RPBE": 4.78}, "in_rev-vdW-DF2": {"copies_by_their_bonds": {"Sc to 3 Al": 1, "Sc to 3 Al and 1 Sc": 1}, "bonds_to_the_slab_Å": {"Sc–Al": "2.75 to 2.97", "Sc–Sc": "3.68"}, "to_the_nearest_other_copy_Å": "2.84", "contacts_of_bonding_length_between_copies": {"Sc–Sc": 1}, "mean_bader_charge_e": 0.68, "work_function_eV": 3.81, "largest_move_of_a_slab_atom_Å": 0.24, "structure_Å": "Sc 3.49 -0.37 2.16; C 4.20 0.15 4.46; C 3.05 0.95 4.18; C 3.41 1.90 3.19; C 4.77 1.67 2.84; C 5.26 0.60 3.63; Sc 8.99 10.11 1.97; C 10.98 10.39 3.49; C 9.80 10.66 4.25; C 9.05 9.45 4.31; C 9.77 8.44 3.61; C 10.95 9.02 3.10"}}, {"copies": 3, "per_nm²": 1.5, "each_further_copy_eV": {"rev-vdW-DF2": 3.53, "r²SCAN+rVV10": 4.04, "optB88-vdW": 3.46, "RPBE": 4.68, "range": "1.22 eV, 31% of their mean size (0.58 eV without RPBE)", "signs": "agree"}, "mean_of_all_copies_eV": {"rev-vdW-DF2": 3.53, "r²SCAN+rVV10": 4.02, "optB88-vdW": 3.47, "RPBE": 4.75}, "in_rev-vdW-DF2": {"copies_by_their_bonds": {"Sc to 3 Al": 3}, "bonds_to_the_slab_Å": {"Sc–Al": "2.76 to 2.97"}, "to_the_nearest_other_copy_Å": "2.98 to 3.76", "contacts_of_bonding_length_between_copies": {"Sc–Sc": 1}, "mean_bader_charge_e": 0.69, "work_function_eV": 3.77, "largest_move_of_a_slab_atom_Å": 0.23, "structure_Å": "Sc 9.97 6.65 2.17; C 9.77 4.63 3.61; C 9.97 5.74 4.46; C 11.28 6.26 4.21; C 11.89 5.45 3.22; C 10.96 4.45 2.83; Sc 3.49 -0.41 2.10; C 5.38 -0.02 3.64; C 4.28 -0.50 4.40; C 3.25 0.48 4.36; C 3.72 1.57 3.58; C 5.03 1.25 3.12; Sc 8.71 10.00 1.95; C 7.25 10.47 3.88; C 6.88 9.18 3.43; C 7.99 8.31 3.66; C 9.04 9.07 4.25; C 8.58 10.41 4.37"}}, {"copies": 4, "per_nm²": 2.0, "each_further_copy_eV": {"rev-vdW-DF2": 3.59, "r²SCAN+rVV10": 4.11, "optB88-vdW": 3.49, "RPBE": 4.99, "range": "1.50 eV, 37% of their mean size (0.62 eV without RPBE)", "signs": "agree"}, "mean_of_all_copies_eV": {"rev-vdW-DF2": 3.54, "r²SCAN+rVV10": 4.05, "optB88-vdW": 3.47, "RPBE": 4.81}, "in_rev-vdW-DF2": {"copies_by_their_bonds": {"Sc to 3 Al": 2, "Sc to 3 Al and 1 Sc": 1, "H to 1 Sc; Sc to 3 Al and 1 Sc": 1}, "bonds_to_the_slab_Å": {"H–Sc": "2.27", "Sc–Al": "2.74 to 2.98", "Sc–Sc": "3.67 to 3.71"}, "to_the_nearest_other_copy_Å": "2.82 to 3.72", "contacts_of_bonding_length_between_copies": {"Sc–Sc": 1}, "mean_bader_charge_e": 0.67, "work_function_eV": 3.65, "largest_move_of_a_slab_atom_Å": 0.26, "structure_Å": "Sc -1.35 3.23 2.18; C -0.29 3.33 4.37; C 0.42 2.35 3.63; C -0.46 1.26 3.38; C -1.72 1.58 3.96; C -1.62 2.85 4.58; Sc 8.66 9.86 1.98; C 6.87 9.94 3.68; C 6.83 8.62 3.17; C 8.03 7.97 3.54; C 8.82 8.89 4.29; C 8.11 10.11 4.36; Sc 10.10 6.64 2.14; C 10.20 4.62 3.66; C 10.45 5.76 4.47; C 11.68 6.35 4.04; C 12.19 5.57 2.97; C 11.26 4.51 2.72; Sc 3.47 -0.63 2.14; C 5.10 -1.12 3.92; C 3.81 -1.38 4.45; C 3.10 -0.15 4.51; C 3.97 0.87 4.03; C 5.20 0.27 3.67"}}, {"copies": 5, "per_nm²": 2.5, "each_further_copy_eV": {"rev-vdW-DF2": 3.58, "r²SCAN+rVV10": 4.1, "optB88-vdW": 3.48, "RPBE": 4.93, "range": "1.45 eV, 36% of their mean size (0.62 eV without RPBE)", "signs": "agree"}, "mean_of_all_copies_eV": {"rev-vdW-DF2": 3.55, "r²SCAN+rVV10": 4.06, "optB88-vdW": 3.47, "RPBE": 4.83}, "in_rev-vdW-DF2": {"copies_by_their_bonds": {"Sc to 3 Al": 3, "Sc to 3 Al and 1 Sc": 2}, "bonds_to_the_slab_Å": {"Sc–Al": "2.76 to 2.96", "Sc–Sc": "3.61 to 3.64"}, "to_the_nearest_other_copy_Å": "2.81 to 3.60", "contacts_of_bonding_length_between_copies": {"Sc–Sc": 3, "C–Sc": 1}, "mean_bader_charge_e": 0.66, "work_function_eV": 3.63, "largest_move_of_a_slab_atom_Å": 0.24, "structure_Å": "Sc -0.82 11.97 1.98; C 0.02 12.38 4.29; C -0.63 11.12 4.27; C 0.14 10.23 3.47; C 1.26 10.94 2.98; C 1.19 12.27 3.48; Sc 4.18 5.14 2.12; C 3.33 6.92 3.60; C 4.34 6.22 4.31; C 3.88 4.89 4.53; C 2.58 4.78 3.96; C 2.25 6.03 3.38; Sc 8.55 9.88 2.04; C 7.72 9.71 4.35; C 8.80 8.79 4.23; C 8.41 7.76 3.34; C 7.09 8.06 2.89; C 6.66 9.25 3.53; Sc 8.90 1.50 2.18; C 10.59 2.49 3.73; C 9.51 2.04 4.52; C 8.36 2.81 4.19; C 8.74 3.76 3.21; C 10.12 3.56 2.92; Sc -4.43 12.71 2.13; C -6.11 12.95 3.95; C -5.00 12.24 4.50; C -3.88 13.12 4.50; C -4.29 14.36 3.96; C -5.67 14.26 3.61"}}, {"copies": 6, "per_nm²": 3.0, "each_further_copy_eV": {"rev-vdW-DF2": 3.66, "r²SCAN+rVV10": 4.17, "optB88-vdW": 3.52, "RPBE": 5.26, "range": "1.74 eV, 42% of their mean size (0.65 eV without RPBE)", "signs": "agree"}, "mean_of_all_copies_eV": {"rev-vdW-DF2": 3.57, "r²SCAN+rVV10": 4.08, "optB88-vdW": 3.48, "RPBE": 4.9}, "in_rev-vdW-DF2": {"copies_by_their_bonds": {"Sc to 3 Al": 4, "Sc to 3 Al and 1 Sc": 1, "H to 1 Sc; Sc to 3 Al": 1}, "bonds_to_the_slab_Å": {"H–Sc": "2.26", "Sc–Al": "2.75 to 2.97", "Sc–Sc": "3.66"}, "to_the_nearest_other_copy_Å": "2.88 to 3.64", "contacts_of_bonding_length_between_copies": {"Sc–Sc": 3}, "mean_bader_charge_e": 0.65, "work_function_eV": 3.6, "largest_move_of_a_slab_atom_Å": 0.25, "structure_Å": "Sc 3.07 8.00 2.06; C 0.92 7.68 3.28; C 1.37 6.39 2.87; C 2.57 6.10 3.58; C 2.88 7.21 4.39; C 1.86 8.19 4.21; Sc 1.30 14.26 2.17; C 1.31 12.24 3.68; C 1.57 13.36 4.50; C 2.82 13.92 4.10; C 3.34 13.13 3.04; C 2.39 12.09 2.76; Sc -5.13 6.97 2.13; C -3.26 7.05 3.75; C -4.42 6.63 4.44; C -5.35 7.71 4.45; C -4.75 8.80 3.77; C -3.47 8.39 3.33; Sc 7.69 4.26 2.01; C 8.02 3.31 4.31; C 7.49 4.62 4.44; C 6.16 4.61 3.92; C 5.88 3.31 3.45; C 7.03 2.50 3.68; Sc -1.15 3.13 2.13; C -0.45 3.86 4.37; C -1.62 3.07 4.53; C -1.31 1.74 4.15; C 0.05 1.70 3.75; C 0.58 3.01 3.89; Sc 5.30 10.85 2.18; C 7.02 10.96 3.94; C 5.77 11.17 4.58; C 5.02 9.97 4.49; C 5.80 9.01 3.79; C 7.04 9.62 3.45"}}, {"copies": 7, "per_nm²": 3.4, "each_further_copy_eV": {"rev-vdW-DF2": 3.65, "r²SCAN+rVV10": 4.1, "optB88-vdW": 3.5, "RPBE": 5.27, "range": "1.77 eV, 43% of their mean size (0.60 eV without RPBE)", "signs": "agree"}, "mean_of_all_copies_eV": {"rev-vdW-DF2": 3.58, "r²SCAN+rVV10": 4.08, "optB88-vdW": 3.48, "RPBE": 4.96}, "in_rev-vdW-DF2": {"copies_by_their_bonds": {"Sc to 3 Al": 6, "C to 1 Sc; H to 1 Sc; Sc to 3 Al and 1 Sc": 1}, "bonds_to_the_slab_Å": {"C–Sc": "2.78", "H–Sc": "2.23", "Sc–Al": "2.73 to 3.10", "Sc–Sc": "3.57"}, "to_the_nearest_other_copy_Å": "2.86 to 3.69", "contacts_of_bonding_length_between_copies": {"Sc–Sc": 4}, "mean_bader_charge_e": 0.65, "work_function_eV": 3.69, "largest_move_of_a_slab_atom_Å": 0.26, "structure_Å": "Sc -1.32 12.09 2.03; C -2.74 12.59 4.03; C -2.91 11.20 3.77; C -1.65 10.57 3.96; C -0.72 11.56 4.37; C -1.38 12.81 4.40; Sc 4.49 5.01 2.13; C 3.78 5.04 4.50; C 5.17 5.30 4.48; C 5.82 4.13 4.00; C 4.83 3.16 3.72; C 3.56 3.72 4.03; Sc 9.76 6.97 2.15; C 9.39 8.76 3.80; C 10.51 8.02 4.27; C 10.05 6.71 4.61; C 8.66 6.66 4.35; C 8.25 7.92 3.85; Sc -1.99 6.19 2.08; C -0.95 4.39 3.45; C 0.08 5.33 3.16; C -0.24 6.55 3.81; C -1.48 6.38 4.48; C -1.91 5.04 4.26; Sc 3.44 8.48 2.04; C 2.87 10.63 3.12; C 4.22 10.37 3.48; C 4.24 9.19 4.28; C 2.90 8.74 4.42; C 2.06 9.63 3.71; Sc 9.00 1.38 2.15; C 10.97 1.11 3.63; C 9.82 0.81 4.40; C 9.05 2.00 4.52; C 9.73 3.04 3.83; C 10.92 2.49 3.27; Sc -4.93 12.77 2.20; C -6.59 14.35 3.25; C -7.35 13.31 2.65; C -7.07 12.10 3.35; C -6.12 12.39 4.35; C -5.83 13.79 4.29"}}, {"copies": 8, "per_nm²": 3.9, "each_further_copy_eV": {"rev-vdW-DF2": 4.25, "r²SCAN+rVV10": 4.88, "optB88-vdW": 4.24, "RPBE": 7.15, "range": "2.91 eV, 57% of their mean size (0.64 eV without RPBE)", "signs": "agree"}, "mean_of_all_copies_eV": {"rev-vdW-DF2": 3.66, "r²SCAN+rVV10": 4.18, "optB88-vdW": 3.58, "RPBE": 5.23}, "in_rev-vdW-DF2": {"copies_by_their_bonds": {"Sc to 3 Al": 4, "H to 1 Sc; Sc to 3 Al": 2, "Sc to 2 Al and 1 Sc": 1, "C to 1 Sc; H to 1 Sc; Sc to 3 Al and 1 Sc": 1}, "bonds_to_the_slab_Å": {"C–Sc": "2.44", "H–Sc": "2.12 to 2.29", "Sc–Al": "2.73 to 3.08", "Sc–Sc": "3.53 to 3.56"}, "to_the_nearest_other_copy_Å": "2.40 to 3.26", "contacts_of_bonding_length_between_copies": {"H–Sc": 3, "Sc–Sc": 5, "C–Sc": 5}, "mean_bader_charge_e": 0.53, "work_function_eV": 3.33, "largest_move_of_a_slab_atom_Å": 0.27, "structure_Å": "Sc 3.22 -0.38 2.10; C 3.89 -0.25 4.49; C 3.36 1.03 4.18; C 1.98 0.86 3.88; C 1.66 -0.52 4.03; C 2.85 -1.20 4.41; Sc 2.92 7.46 2.49; C 3.19 7.33 5.00; C 4.11 8.28 4.50; C 3.38 9.36 3.95; C 1.99 9.06 4.10; C 1.88 7.80 4.76; Sc 2.07 3.01 2.14; C 1.50 4.11 4.42; C 2.83 4.38 4.18; C 2.96 5.09 2.93; C 1.61 5.25 2.36; C 0.70 4.54 3.30; Sc 8.76 9.97 2.05; C 8.25 9.65 4.47; C 7.09 9.33 3.73; C 7.37 8.16 2.96; C 8.72 7.78 3.22; C 9.26 8.70 4.15; Sc -0.41 8.70 2.22; C -1.47 7.59 4.18; C -2.41 7.49 3.13; C -2.84 8.81 2.80; C -2.18 9.71 3.67; C -1.32 8.97 4.52; Sc 1.11 14.23 2.18; C 0.48 12.14 3.31; C 0.72 13.07 4.35; C 2.10 13.42 4.33; C 2.72 12.67 3.31; C 1.73 11.90 2.66; Sc 14.09 3.27 2.28; C 13.30 3.63 4.66; C 13.85 2.32 4.58; C 13.04 1.56 3.69; C 12.00 2.40 3.22; C 12.16 3.68 3.81; Sc 7.80 4.32 1.99; C 6.50 4.81 4.01; C 6.00 3.59 3.48; C 7.00 2.60 3.61; C 8.14 3.21 4.21; C 7.83 4.57 4.44"}}, {"copies": 9, "per_nm²": 4.4, "each_further_copy_eV": {"rev-vdW-DF2": 4.39, "r²SCAN+rVV10": 5.08, "optB88-vdW": 4.33, "RPBE": 7.17, "range": "2.84 eV, 54% of their mean size (0.75 eV without RPBE)", "signs": "agree"}, "mean_of_all_copies_eV": {"rev-vdW-DF2": 3.74, "r²SCAN+rVV10": 4.28, "optB88-vdW": 3.66, "RPBE": 5.45}, "in_rev-vdW-DF2": {"copies_by_their_bonds": {"Sc to 3 Al": 4, "C to 1 Sc; H to 1 Sc; Sc to 3 Al and 1 Sc": 3, "H to 1 Sc; Sc to 3 Al": 1, "Sc to 2 Al and 1 Sc": 1}, "bonds_to_the_slab_Å": {"C–Sc": "2.47 to 2.66", "H–Sc": "2.07 to 2.21", "Sc–Al": "2.76 to 3.24", "Sc–Sc": "3.50 to 3.70"}, "to_the_nearest_other_copy_Å": "2.36 to 3.22", "contacts_of_bonding_length_between_copies": {"Sc–Sc": 6, "H–Sc": 3, "C–Sc": 7}, "mean_bader_charge_e": 0.45, "work_function_eV": 3.26, "largest_move_of_a_slab_atom_Å": 0.26, "structure_Å": "Sc 13.88 3.30 2.28; C 12.07 4.88 3.23; C 12.90 4.58 4.34; C 12.86 3.19 4.57; C 12.02 2.59 3.58; C 11.51 3.66 2.76; Sc 8.54 10.34 2.20; C 9.06 10.33 4.63; C 8.07 9.34 4.41; C 8.64 8.32 3.59; C 9.98 8.68 3.32; C 10.25 9.92 3.96; Sc 1.29 14.01 2.16; C 0.39 11.89 3.02; C 0.50 12.72 4.18; C 1.86 12.99 4.42; C 2.63 12.35 3.41; C 1.73 11.67 2.52; Sc 3.26 -0.40 2.11; C 5.13 0.69 3.20; C 4.06 1.61 3.37; C 3.10 1.02 4.24; C 3.58 -0.26 4.60; C 4.83 -0.47 3.96; Sc 2.94 7.46 2.62; C 4.54 7.25 4.54; C 5.13 8.04 3.51; C 4.39 9.25 3.42; C 3.34 9.20 4.36; C 3.44 7.96 5.06; Sc 2.08 3.04 2.13; C 1.35 4.06 4.42; C 2.68 4.41 4.27; C 2.86 5.13 3.03; C 1.53 5.19 2.35; C 0.60 4.46 3.25; Sc 0.07 9.36 2.34; C 0.27 7.68 4.12; C -0.95 7.45 3.42; C -1.82 8.54 3.69; C -1.15 9.43 4.57; C 0.13 8.90 4.84; Sc 7.70 4.23 2.12; C 7.39 5.20 4.37; C 6.52 4.07 4.31; C 7.33 2.91 4.25; C 8.69 3.31 4.26; C 8.73 4.73 4.33; Sc 5.00 13.57 2.27; C 6.52 11.76 2.97; C 7.25 12.91 2.47; C 7.04 13.97 3.45; C 6.25 13.43 4.51; C 5.93 12.10 4.21"}}, {"copies": 10, "per_nm²": 4.9, "mean_of_all_copies_eV": {"rev-vdW-DF2": 4.06, "r²SCAN+rVV10": 4.64, "optB88-vdW": 3.97, "RPBE": 5.86}, "in_rev-vdW-DF2": {"copies_by_their_bonds": {"Sc to 3 Al": 2, "C to 1 Sc; H to 1 Sc; Sc to 2 Al and 1 Sc": 2, "C to 1 Sc; H to 1 Sc; Sc to 1 Al and 1 Sc": 1, "Sc to 1 Al": 1, "Sc to 3 Al and 1 Sc": 1, "H to 1 Sc; Sc to 1 Al": 1, "C to 1 Sc; H to 1 Sc; Sc to 3 Al and 1 Sc": 1, "Sc to 2 Al and 1 Sc": 1}, "bonds_to_the_slab_Å": {"C–Sc": "2.53 to 2.64", "H–Sc": "2.09 to 2.13", "Sc–Al": "2.73 to 3.29", "Sc–Sc": "3.24 to 3.62"}, "to_the_nearest_other_copy_Å": "2.26 to 2.50", "contacts_of_bonding_length_between_copies": {"C–Sc": 23, "Sc–Sc": 5, "H–Sc": 7}, "mean_bader_charge_e": 0.31, "work_function_eV": 2.8, "moment_of_the_cell_μB": 0.69, "largest_move_of_a_slab_atom_Å": 0.88, "structure_Å": "Sc 15.09 -1.33 3.19; C 14.22 0.53 2.35; C 14.65 1.71 3.18; C 14.17 1.40 4.51; C 13.23 0.35 4.48; C 13.14 -0.23 3.11; Sc -0.04 9.46 2.15; C -1.70 11.05 2.96; C -0.73 10.98 4.00; C -0.77 9.68 4.56; C -1.76 8.94 3.87; C -2.33 9.76 2.87; Sc 7.00 8.95 3.82; C 5.90 8.99 6.01; C 7.21 8.48 6.24; C 8.14 9.51 5.98; C 7.42 10.67 5.58; C 6.02 10.35 5.63; Sc -0.58 4.00 2.31; C 1.74 4.31 3.09; C 1.02 4.14 4.31; C 0.16 5.25 4.47; C 0.32 6.10 3.36; C 1.26 5.52 2.46; Sc 10.42 6.35 2.35; C 9.34 8.17 3.43; C 10.50 8.06 4.24; C 10.46 6.81 4.92; C 9.27 6.14 4.55; C 8.56 6.97 3.63; Sc 4.23 5.16 2.39; C 5.70 5.98 4.17; C 4.46 5.81 4.83; C 3.53 6.72 4.27; C 4.18 7.45 3.25; C 5.54 7.04 3.21; Sc 12.43 2.08 2.92; C 12.20 4.41 3.29; C 10.92 3.92 2.76; C 10.33 3.07 3.75; C 11.17 3.04 4.88; C 12.30 3.86 4.62; Sc 4.38 11.05 2.38; C 2.33 12.22 3.44; C 2.89 11.56 4.55; C 2.86 10.16 4.31; C 2.23 9.95 3.06; C 1.97 11.24 2.46; Sc 7.01 3.46 2.33; C 5.33 1.96 2.46; C 5.09 3.08 3.42; C 6.02 2.85 4.53; C 6.77 1.70 4.28; C 6.37 1.10 3.06; Sc -3.38 12.99 2.57; C -4.87 14.00 4.29; C -3.95 13.24 5.05; C -4.14 11.87 4.73; C -5.15 11.78 3.74; C -5.63 13.11 3.48"}}], "denser_layers": "With 11 copies PET-MAD's relaxations left no such layer: a copy rose out of contact with the slab (22 starts); a copy broke up (5 starts); two copies came within bonding distance (5 starts). DFT didn't try that count. So the last row is where the search ended, and a real layer may saturate before or after it.", "lower_structures": ["In rev-vdW-DF2, with 10 in the cell, a start in which a copy broke up ended 0.98 eV a cell lower, so that layer is at best metastable."], "whether_the_methods_agree_on_further_copies": {"margin_eV": 0.05, "on_each_member's_sign": {"agree": 9, "disagree": 0}, "on_each_pair's_order": {"agree": 18, "disagree": 2, "too_close_to_tell": 16}}, "doubts": ["Some of these results are doubtful; see the notes after them."], "notes_on_the_results": {"doubts": ["With 10 in the cell, atoms of the slab move by up to 0.9 Å, which the listed structures don't show. So those energies include a lifting of atoms or a rebuilding of the face, which wasn't searched for itself. They can lie several eV a cell above the lowest, so no further copy's energy is listed between such a row and the next."]}, "run_times": ["a search for a fragment's layers with the learned potential PET-MAD (266 atoms): 8,900 s on 16 vCPUs (AMD EPYC).", "anneals by molecular dynamics, and relaxations with a learned potential, and not DFT, 10 runs (123 to 222 atoms): 99 to 147 s each on one shared H100.", "relaxations with a learned potential, and not DFT, 10 runs (123 to 222 atoms): 2 to 6 s each on one shared H100.", "rev-vdW-DF2 relaxation of a slab in our DFT code, 43 runs (112 to 222 atoms): 53 to 1,978 s each on 16 vCPUs (AMD EPYC).", "rev-vdW-DF2 single point on a slab in our DFT code, with a search for lower electronic states, 12 runs (112 to 222 atoms): 47 to 719 s each on 16 vCPUs (AMD EPYC, Intel Xeon).", "r²SCAN+rVV10 single point on a slab in our DFT code, with a search for lower electronic states, 11 runs (112 to 222 atoms): 116 to 816 s each on 16 vCPUs (AMD EPYC).", "optB88-vdW single point on a slab in our DFT code, with a search for lower electronic states, 11 runs (112 to 222 atoms): 37 to 516 s each on 16 vCPUs (AMD EPYC).", "RPBE single point on a slab in our DFT code, with a search for lower electronic states, 11 runs (112 to 222 atoms): 37 to 240 s each on 16 vCPUs (AMD EPYC)."]}